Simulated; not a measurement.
{"formula": "BaAg2TiSe3S", "space_group": "P1", "property": "surface energy and band edges", "of": {"face": "(1 0 -1)", "terminations": ["half a plane of Ba, with Se at 0.97 Å beneath it as cut", "half a plane of Ba, with S at 0.64 Å beneath it as cut"]}, "method": {"name": "r²SCAN+rVV10 on a slab", "program": "dft"}, "notes": ["The cut leaves half of one plane on each side, and a face that ends in a whole plane can have very different values.", "The slab's two sides differ, so its energy and stress are their means, and any pair of numbers is in the order of the terminations.", "The slab is bare and stoichiometric. A learned potential (PET-OMat) chose its cut and starting positions, from which r²SCAN+rVV10 relaxed it, with its middle held.", "The remaining notes are on the crystal's structure and ground state.", "r²SCAN+rVV10 puts Cu's and Ag's filled d levels too high, so such a compound's gap is typically 0.6 to 1.1 eV too narrow, and can close."], "caution": "Some of these results are doubtful; see the notes after them.", "structure": {"cell": {"a": 6.347, "b": 6.48, "c": 6.613, "alpha": 100.71, "beta": 117.88, "gamma": 108.89}, "sites": [["Ag", "1a", 0, 0, 0], ["Ag", "1a", -0.0016, 0.2617, 0.3967], ["Ba", "1a", 0.4506, 0.6721, 0.1869], ["Ti", "1a", 0.5043, 0.1994, 0.7083], ["Se", "1a", 0.0937, 0.8531, 0.358], ["Se", "1a", 0.5107, 0.1739, 0.0706], ["Se", "1a", 0.5063, 0.5663, 0.6892], ["S", "1a", 0.8647, 0.2025, 0.7171]], "relaxed_in": "r²SCAN+rVV10", "starting_structure": "a calculated one from the Open Quantum Materials Database", "slab": {"atoms": 48, "thickness_A": 16.5, "surface_cell": {"a": 6.69, "b": 11.3, "gamma": 91.7}}}, "values": {"mean_surface_energy_J_per_m2": null, "ionisation_energy_eV": null, "electron_affinity_eV": null}, "ground_state": {"method": "r²SCAN+rVV10", "program": "dft", "energy_above_hull_meV_per_atom": 47, "magnetic_order": "none"}, "notes_on_the_results": {"notes": ["More than 3.5 Å below the face, neighbouring atoms move 1.1 Å against each other as the slab relaxes, so it may no longer be a piece of this crystal. So its figures are unreliable, and none is given as a value.", "The cut breaks 7.9 Ba–Se (3.36 to 3.44 Å), 2.6 Ag–S (2.67 Å), 2.6 Ag–Se (2.83 Å) and 2.6 Ba–S (3.33 to 3.47 Å) bonds per nm², for the two new faces together.", "The remaining notes are on the crystal's structure and ground state.", "The crystal's relaxation moved far from the starting structure."], "on_the_method": {"known_error": "None applies, since it gives no value."}}, "run_times": {"this_property": ["The learned potential PET-OMat, first guess at the structure, which DFT may not use (8 atoms): 8 s on 4 vCPUs (Intel Xeon).", "The learned potential PET-OMat, screening and relaxations of candidate slabs, 6 runs (at most 128 atoms): from 51 s (1 face) to 3.0 min (12 faces) on 16 vCPUs (Intel Xeon), summing to 7.9 min.", "r²SCAN+rVV10 single point, 33 runs: from 7 s (8 atoms, 175 k-points) to 8.6 min (96 atoms, 30 k-points, cell with vacuum) on 16 vCPUs, summing to 61 min.", "r²SCAN+rVV10 relaxation in a fixed cell, 3 runs (cell with vacuum): from 73 s (48 atoms, 9 k-points, 7 steps) to 2.3 min (64 atoms, 9 k-points, 8 steps) on 16 vCPUs (AMD EPYC), summing to 4.9 min.", "r²SCAN+rVV10 single point with band energies, 2 runs: 7 s (8 atoms, 5×5×5 k-mesh, bands at 1 k-point) and 2.6 min (64 atoms, 12 k-points, bands at 17 k-points, cell with vacuum) on 16 vCPUs (AMD EPYC).", "r²SCAN+rVV10 single point with band energies (8 atoms, 80 k-points, bands at 1 k-point): 12 s on 4 vCPUs (AMD EPYC).", "HSE06 single point with band energies (8 atoms, 80 k-points, bands at 2 k-points): 30 s on 16 vCPUs (AMD EPYC).", "Together these used 21 vCPU-hours.", "These runs were for 9 cuts of its faces together."]}}